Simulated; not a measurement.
{"series": "added O, on bare Ag(100)", "what_changes": "the coverage", "about": "These values are gathered from the members' own records, and the series may have further members that aren't given here. A pair of members is compared in the methods that have both. The methods disagree on it if two put it in opposite orders, each by more than any stated margin, and it's otherwise too close to tell if one is within that margin. Signs are counted likewise. A percentage is null where the mean size is within the margin. Agreement between methods doesn't show that they're right.", "quantities": [{"quantity": "the mean energy of 1/2 O₂(g) → O(surface), in eV"}, {"quantity": "the change of the work function, in eV", "methods_and_checks": [{"for": ["0.8 per nm², or 1/16 for each (1×1) cell of the unreconstructed face", "3.0 per nm², or 1/4 for each (1×1) cell of the unreconstructed face", "6.0 per nm², or 1/2 for each (1×1) cell of the unreconstructed face"], "about": "r²SCAN+rVV10, on the lowest structures that a search on learned potentials and DFT's relaxations found. A mean or a change counts from the starting surface. RPBE and rev-vdW-DF2 are single points on the r²SCAN+rVV10 structures and lattice, and of those only rev-vdW-DF2 has dispersion. The cell keeps the untreated lattice, so a modified layer can be strained. Energies have no zero-point, thermal or spin–orbit terms, and none is a barrier. Against measurements, r²SCAN+rVV10 overbound atoms on metals by a mean 12% of their bonds (28% for halogens), where RPBE erred by 5%, and its shifts of levels were off by 38%. Both missed our marks."}, {"for": ["9.0 per nm², or 3/4 for each (1×1) cell of the unreconstructed face", "12.0 per nm², or 1 for each (1×1) cell of the unreconstructed face", "18.1 per nm², or 3/2 for each (1×1) cell of the unreconstructed face", "24.1 per nm², or 2 for each (1×1) cell of the unreconstructed face"], "about": "r²SCAN+rVV10, on the lowest structures that a search on learned potentials and DFT's relaxations found. A mean or a change counts from the starting surface. RPBE and rev-vdW-DF2 are single points on the r²SCAN+rVV10 structures and lattice, and of those only rev-vdW-DF2 has dispersion. The cell keeps the untreated lattice, so a modified layer can be strained. Energies have no zero-point, thermal or spin–orbit terms, and none is a barrier. Against measurements, r²SCAN+rVV10 overbound atoms on metals by a mean 12% of their bonds (28% for halogens), where RPBE erred by 5%, and its shifts of levels were off by 38%. Both missed our marks. A rebuilt layer's shift of levels depends on the structure that its search ended in, which all the methods share. In 76 such layers a second search moved it by a mean 22% (0.24 eV) in r²SCAN+rVV10, and by up to 2 eV, with a change of sign. It moved 78 plain overlayers' shifts by a mean 4%, and seven of those by 0.05 to 0.5 eV."}], "members": [{"member": "0.8 per nm², or 1/16 for each (1×1) cell of the unreconstructed face", "r²SCAN+rVV10": 0.16, "RPBE": 0.15, "rev-vdW-DF2": 0.15}, {"member": "3.0 per nm², or 1/4 for each (1×1) cell of the unreconstructed face", "r²SCAN+rVV10": 0.67, "RPBE": 0.63, "rev-vdW-DF2": 0.64}, {"member": "6.0 per nm², or 1/2 for each (1×1) cell of the unreconstructed face", "r²SCAN+rVV10": 0.83, "RPBE": 0.75, "rev-vdW-DF2": 0.76}, {"member": "9.0 per nm², or 3/4 for each (1×1) cell of the unreconstructed face", "r²SCAN+rVV10": 1.13, "RPBE": 1.07, "rev-vdW-DF2": 1.05}, {"member": "12.0 per nm², or 1 for each (1×1) cell of the unreconstructed face", "r²SCAN+rVV10": 0.36, "RPBE": 0.36, "rev-vdW-DF2": 0.36}, {"member": "18.1 per nm², or 3/2 for each (1×1) cell of the unreconstructed face", "note": "Its own record lists a doubt.", "r²SCAN+rVV10": 1.35, "RPBE": 1.2, "rev-vdW-DF2": 1.17}, {"member": "24.1 per nm², or 2 for each (1×1) cell of the unreconstructed face", "note": "Its own record lists a doubt.", "r²SCAN+rVV10": 1.27, "RPBE": 1.12, "rev-vdW-DF2": 1.09}], "agreement": {"margin": 0.03, "all methods": {"on_each_member's_sign": {"agree": 7, "disagree": 0}, "on_each_pair's_order": {"agree": 21, "disagree": 0}}, "RPBE against r²SCAN+rVV10": {"on_each_member's_sign": {"agree": 7, "disagree": 0}, "on_each_pair's_order": {"agree": 21, "disagree": 0}, "mean_difference": -0.07, "mean_absolute_difference_as_percent_of_the_mean_size": 8.5, "mean_absolute_difference_in_changes_between_members_as_percent_of_their_mean_size": 13.2}, "rev-vdW-DF2 against r²SCAN+rVV10": {"on_each_member's_sign": {"agree": 7, "disagree": 0}, "on_each_pair's_order": {"agree": 21, "disagree": 0}, "mean_difference": -0.0786, "mean_absolute_difference_as_percent_of_the_mean_size": 9.5, "mean_absolute_difference_in_changes_between_members_as_percent_of_their_mean_size": 15.9}}}, {"quantity": "the energy to take off Ag(g), in eV", "methods_and_checks": ["r²SCAN+rVV10. Each value is one local removal from the lowest structure that a search found, with ligands from within 5 Å. What stays behind was only relaxed, so a value is an upper bound, and can jump by several eV between members with the atom that was within reach and how well its hole heals. All the methods share those structures, so their agreement doesn't make such a jump a trend in etching. None has been checked against a measurement. RPBE and rev-vdW-DF2 are single points on the r²SCAN+rVV10 structures and lattice, and of those only rev-vdW-DF2 has dispersion. The cell keeps the untreated lattice, so a modified layer can be strained. Energies have no zero-point, thermal or spin–orbit terms, and none is a barrier."], "members": [{"member": "0.8 per nm², or 1/16 for each (1×1) cell of the unreconstructed face", "note": "Bonds cut: 8 Ag–Ag and 1 Ag–O.", "r²SCAN+rVV10": 3.75, "RPBE": 2.36, "rev-vdW-DF2": 3.26}, {"member": "3.0 per nm², or 1/4 for each (1×1) cell of the unreconstructed face", "note": "Bonds cut: 8 Ag–Ag and 1 Ag–O.", "r²SCAN+rVV10": 3.76, "RPBE": 2.27, "rev-vdW-DF2": 3.24}, {"member": "6.0 per nm², or 1/2 for each (1×1) cell of the unreconstructed face", "note": "Bonds cut: 8 Ag–Ag and 2 Ag–O.", "r²SCAN+rVV10": 3.42, "RPBE": 1.92, "rev-vdW-DF2": 2.86}, {"member": "9.0 per nm², or 3/4 for each (1×1) cell of the unreconstructed face", "note": "Bonds cut: 6 Ag–Ag and 1 Ag–O.", "r²SCAN+rVV10": 3.57, "RPBE": 2.17, "rev-vdW-DF2": 3.11}, {"member": "12.0 per nm², or 1 for each (1×1) cell of the unreconstructed face", "note": "Bonds cut: 5 Ag–Ag and 2 Ag–O.", "r²SCAN+rVV10": 3.15, "RPBE": 1.62, "rev-vdW-DF2": 2.62}, {"member": "18.1 per nm², or 3/2 for each (1×1) cell of the unreconstructed face", "note": "Bonds cut: 7 Ag–Ag and 1 Ag–O. Its own record lists a doubt.", "r²SCAN+rVV10": 3.55, "RPBE": 1.3, "rev-vdW-DF2": 2.71}, {"member": "24.1 per nm², or 2 for each (1×1) cell of the unreconstructed face", "note": "Bonds cut: 5 Ag–Ag and 1 Ag–O. Its own record lists a doubt.", "r²SCAN+rVV10": 3.39, "RPBE": 1.91, "rev-vdW-DF2": 2.79}], "agreement": {"margin": 0.03, "all methods": {"on_each_member's_sign": {"agree": 7, "disagree": 0}, "on_each_pair's_order": {"agree": 15, "disagree": 3, "too_close_to_tell": 3}}, "RPBE against r²SCAN+rVV10": {"on_each_member's_sign": {"agree": 7, "disagree": 0}, "on_each_pair's_order": {"agree": 15, "disagree": 3, "too_close_to_tell": 3}, "mean_difference": -1.58, "mean_absolute_difference_as_percent_of_the_mean_size": 44.9, "mean_absolute_difference_in_changes_between_members_as_percent_of_their_mean_size": 105.9}, "rev-vdW-DF2 against r²SCAN+rVV10": {"on_each_member's_sign": {"agree": 7, "disagree": 0}, "on_each_pair's_order": {"agree": 16, "disagree": 2, "too_close_to_tell": 3}, "mean_difference": -0.571, "mean_absolute_difference_as_percent_of_the_mean_size": 16.3, "mean_absolute_difference_in_changes_between_members_as_percent_of_their_mean_size": 51.9}}}, {"quantity": "the energy to take off AgO(g), in eV", "methods_and_checks": ["r²SCAN+rVV10. Each value is one local removal from the lowest structure that a search found, with ligands from within 5 Å. What stays behind was only relaxed, so a value is an upper bound, and can jump by several eV between members with the atom that was within reach and how well its hole heals. All the methods share those structures, so their agreement doesn't make such a jump a trend in etching. None has been checked against a measurement. RPBE and rev-vdW-DF2 are single points on the r²SCAN+rVV10 structures and lattice, and of those only rev-vdW-DF2 has dispersion. The cell keeps the untreated lattice, so a modified layer can be strained. Energies have no zero-point, thermal or spin–orbit terms, and none is a barrier."], "members": [{"member": "0.8 per nm², or 1/16 for each (1×1) cell of the unreconstructed face", "note": "Bonds cut: 8 Ag–Ag and 4 Ag–O. It had none of its 1 ligand, and took 1 from other atoms.", "r²SCAN+rVV10": 5.26, "RPBE": 3.38, "rev-vdW-DF2": 4.71}, {"member": "3.0 per nm², or 1/4 for each (1×1) cell of the unreconstructed face", "note": "Bonds cut: 8 Ag–Ag and 3 Ag–O. It had 1 of its 1 ligand already.", "r²SCAN+rVV10": 5.27, "RPBE": 3.39, "rev-vdW-DF2": 4.72}, {"member": "6.0 per nm², or 1/2 for each (1×1) cell of the unreconstructed face", "note": "Bonds cut: 8 Ag–Ag and 4 Ag–O. It had 1 of its 1 ligand already.", "r²SCAN+rVV10": 4.6, "RPBE": 2.55, "rev-vdW-DF2": 4.01}, {"member": "9.0 per nm², or 3/4 for each (1×1) cell of the unreconstructed face", "note": "Bonds cut: 5 Ag–O and 9 Ag–Ag. It had 1 of its 1 ligand already.", "r²SCAN+rVV10": 5.34, "RPBE": 3.2, "rev-vdW-DF2": 4.75}, {"member": "12.0 per nm², or 1 for each (1×1) cell of the unreconstructed face", "note": "Bonds cut: 6 Ag–Ag and 4 Ag–O. It had 1 of its 1 ligand already.", "r²SCAN+rVV10": 4.79, "RPBE": 2.73, "rev-vdW-DF2": 4.18}, {"member": "18.1 per nm², or 3/2 for each (1×1) cell of the unreconstructed face", "note": "Bonds cut: 3 Ag–O and 7 Ag–Ag. It had 1 of its 1 ligand already. Its own record lists a doubt.", "r²SCAN+rVV10": 4.62, "RPBE": 2.02, "rev-vdW-DF2": 3.93}, {"member": "24.1 per nm², or 2 for each (1×1) cell of the unreconstructed face", "note": "Bonds cut: 3 Ag–O and 5 Ag–Ag. It had 1 of its 1 ligand already. Its own record lists a doubt.", "r²SCAN+rVV10": 4.75, "RPBE": 3.57, "rev-vdW-DF2": 4.45}], "agreement": {"margin": 0.03, "all methods": {"on_each_member's_sign": {"agree": 7, "disagree": 0}, "on_each_pair's_order": {"agree": 13, "disagree": 6, "too_close_to_tell": 2}}, "RPBE against r²SCAN+rVV10": {"on_each_member's_sign": {"agree": 7, "disagree": 0}, "on_each_pair's_order": {"agree": 13, "disagree": 6, "too_close_to_tell": 2}, "mean_difference": -1.97, "mean_absolute_difference_as_percent_of_the_mean_size": 39.8, "mean_absolute_difference_in_changes_between_members_as_percent_of_their_mean_size": 123.1}, "rev-vdW-DF2 against r²SCAN+rVV10": {"on_each_member's_sign": {"agree": 7, "disagree": 0}, "on_each_pair's_order": {"agree": 17, "disagree": 1, "too_close_to_tell": 3}, "mean_difference": -0.554, "mean_absolute_difference_as_percent_of_the_mean_size": 11.2, "mean_absolute_difference_in_changes_between_members_as_percent_of_their_mean_size": 33.0}}}]}